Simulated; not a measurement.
{"film": "amorphous In–Ga–Zn oxide (In:Ga:Zn = 2:3:1)", "defect": "an oxygen vacancy", "method": "Plane-wave PAW DFT in VASP 6.6.1, with the potentials In_d, Ga_d_GW, Zn, O and H, at 450 eV, in a periodic amorphous cell of about 72 metal atoms, made self-consistent at the one k-point (¼, ¼, ¼). Each run begins with a rough one in PBEsol, which in a charged cell gives a BRMIX warning, as it starts from neutral atoms. Every run is a single point at a structure that r²SCAN relaxed in our DFT code, in a cell that a learned potential had quenched. A defect's structure is a minimum from a search about one site. It needn't be the lowest there, nor its charge the stable one. The cell has one defect for about 100 O, and a uniform background cancels any charge. Its O are matched to the perfect film's by the least movement, which also names any vacant site, and a distance from the defect is from the nearest of that site and its H. r²SCAN and LAK are meta-GGAs, and HSE06 is a screened hybrid. A hyperfine coupling, as ESR or ENDOR sees it, is between the cell's one unpaired electron and a nucleus, with the atoms at rest, scalar relativity and no spin–orbit coupling. It has an isotropic (Fermi contact) part and a dipolar one, and its principal values include both. The core's polarisation is included for O, and left out for the metals. The nuclear g-factors are 5.586 for ¹H, −0.758 for ¹⁷O, 1.231 for ¹¹⁵In, 1.344 for ⁶⁹Ga and 0.350 for ⁶⁷Zn, from PySCF's table. An atom's spin is that within its own sphere, so the atoms' spins add up to less than one, and H's small sphere holds only about 37% of a neutral H atom's. The spread is the share of the atoms over which the spin lies, by the participation ratio of their spins' sizes. The pattern's standard deviation is that in field of all the ESR lines together, resolved splittings included, from the couplings of all the cell's In, Ga and H, taken as those isotopes, over all directions, at a g of 2 and in a much greater field. It isn't one line's width, and where one nucleus gives most of it, ESR may see separate lines. In, Ga and Zn count as bonded to O within 2.65, 2.35 and 2.5 Å, and to H within 2.45, 2.2 and 2.25, and H to O within 1.3.", "film's_making": "The film is modelled by 8 cubic, periodic and stoichiometric cells of 174 atoms, with no surface and no hydrogen of their own. A learned potential cooled each from a melt, at 10 K/ps from 1,900 to 700 K, at no pressure. r²SCAN relaxed the cells to zero pressure, though a cube keeps a shear stress of about 1 GPa, and aged them: it put a vacancy (neutral, and +2) or a proton at each O, or a hydride beside each metal atom, relaxed, undid that and relaxed again, and kept any form that was over 0.04 eV lower with no O–O or metal–metal bond. A wider search can still find lower ones. A sputtered or ALD film isn't made so, and its structure may differ.", "known_errors": "Such a form is almost never the stable one, and many sites have none. Of about 2,100, 99% lay over the mean of the two neighbouring charges in HSE06, and a neutral H atom by 1.7 to 3.2 eV. In eight small radicals in r²SCAN, each element's largest principal values were on average within 3% of those of PySCF with all electrons. In another, whose spin lies in a p orbital of O, r²SCAN's isotropic part there was 50% too large, and HSE06's 4%. At a Zn with spin in its d shell, the core's term that is left out can exceed the isotropic coupling. In six defects' cells in r²SCAN, four k-points moved the largest isotropic coupling by at most 3%, though in three the gap closed, so a larger cell, which wasn't tried, might not hold the electron so. LAK's and HSE06's values are at r²SCAN's structure, and would differ at their own. No second code has repeated a film.", "lab_check": "Against the largest principal values at ten nuclei, of interstitial Zn in ZnSe, H in CaF₂, muonium in MgO and the radicals ZnH, GaO and InO, HSE06's median miss was 5%, with eight within 30%, which passes our bars of 15% and three quarters. r²SCAN's was 5%, and LAK's 6%. But the only Ga and In among them, in GaO and InO, were 46 and 68% too small in HSE06, 30 and 44% in r²SCAN, and 10 and 12% in LAK. We found no measured coupling of a vacancy, or in a film.", "series": "Hyperfine couplings: oxygen vacancies in amorphous In–Ga–Zn oxide (In:Ga:Zn = 2:3:1)", "cell": {"name": "cell 7, site 98", "atoms_with_no_defect": "In24 Ga36 Zn12 O102", "side_Å": 12.98, "film's_density_g/cm³": 5.81}, "charge": "+1", "metals_about_the_vacant_site_in_the_perfect_film": "Ga2Zn", "atoms_within_4_Å_of_the_defect_or_described_below,_by_their_numbers_in_this_cell,_xyz_in_Å": "the vacant site: 0.00 0.00 0.00; Ga 50: 1.32 -0.59 1.15; Zn 62: -1.72 0.45 0.98; In 22: 0.04 2.01 -1.50; O 104: 1.21 0.48 -2.25; O 77: -1.27 2.39 0.09; O 110: -1.52 0.59 -2.26; O 87: 1.75 1.07 2.01; O 154: -1.75 -1.40 1.81; Ga 28: -1.55 -1.27 -2.23; O 113: 2.80 -1.07 0.18; O 90: 0.85 -2.06 2.14; Zn 64: 2.81 -0.41 -1.58; O 103: -0.09 -2.41 -2.24; O 108: -2.70 -1.75 -0.90; O 111: -1.55 1.42 2.71; O 157: 1.72 3.07 -0.51; Ga 48: 2.56 2.40 1.00; O 96: -3.57 0.77 0.28; In 2: -0.89 -3.28 1.97; In 17: 4.13 -2.40 1.15; In 11: 1.30 1.64 4.01", "about_this_form": ["In r²SCAN this form's highest filled level lies over the conduction edge or within 0.6 eV of it, so in a larger cell the band may take its electrons.", "The perfect film here is a lower form of the cell, to which the search for this defect led."], "electrons": "one more than O²⁻, OH⁻, H⁻ and H₂ need", "spin's_spread": {"r²SCAN": 0.039, "LAK": 0.038, "HSE06": 0.033}, "atom_with_the_most_spin_in_its_sphere": {"r²SCAN": "Ga 50", "LAK": "Ga 50", "HSE06": "Ga 50"}, "nuclei,_which_are_any_H_and_the_atoms_with_the_most_spin_or_contact_density": [{"nucleus": "⁶⁹Ga of atom 50", "neighbours": "O at 1.83, 1.84 and 1.91 Å; nearest metal Zn at 3.12 Å", "from_the_defect_Å": 1.85, "in_the_perfect_film": "O at 1.82, 1.83, 1.87 and 1.91 Å; nearest metal Zn at 3.16 Å", "moved_from_there_Å": 0.13, "spin_in_s,_p_and_d": {"r²SCAN": "0.107 0.092 0.006", "LAK": "0.110 0.091 0.005", "HSE06": "0.112 0.096 0.009"}, "isotropic_coupling_MHz": {"r²SCAN": 2093, "LAK": 2179, "HSE06": 2157}, "principal_values_MHz": {"r²SCAN": [2033, 2035, 2212], "LAK": [2114, 2115, 2309], "HSE06": [2093, 2095, 2282]}}, {"nucleus": "¹⁷O of atom 87", "neighbours_(and_how_many_O_each_metal_has)": "Ga at 1.86 Å (4 O), Ga at 1.91 Å (3 O), In at 2.13 Å (5 O)", "from_the_defect_Å": 2.87, "in_the_perfect_film": "Ga at 1.86 Å (4 O), Ga at 1.91 Å (4 O), In at 2.13 Å (5 O)", "moved_from_there_Å": 0.06, "spin_in_s,_p_and_d": {"r²SCAN": "0.011 0.043 0.000", "LAK": "0.011 0.048 0.000", "HSE06": "0.011 0.041 0.000"}, "isotropic_coupling_MHz": {"r²SCAN": -100, "LAK": -100, "HSE06": -104}, "principal_values_MHz": {"r²SCAN": [-91, -91, -117], "LAK": [-91, -91, -118], "HSE06": [-95, -96, -121]}}, {"nucleus": "¹⁷O of atom 90", "neighbours_(and_how_many_O_each_metal_has)": "Ga at 1.83 Å (3 O), Ga at 1.88 Å (5 O), In at 2.13 Å (5 O)", "from_the_defect_Å": 3.09, "in_the_perfect_film": "Ga at 1.82 Å (4 O), Ga at 1.88 Å (5 O), In at 2.14 Å (5 O)", "moved_from_there_Å": 0.2, "spin_in_s,_p_and_d": {"r²SCAN": "0.007 0.031 0.000", "LAK": "0.007 0.035 0.000", "HSE06": "0.007 0.030 0.000"}, "isotropic_coupling_MHz": {"r²SCAN": -60.0, "LAK": -60.9, "HSE06": -62.4}, "principal_values_MHz": {"r²SCAN": [-53.4, -53.7, -72.9], "LAK": [-54.0, -54.6, -74.2], "HSE06": [-55.6, -56.1, -75.4]}}, {"nucleus": "⁶⁷Zn of atom 62", "neighbours": "O at 1.99, 2.01, 2.03 and 2.18 Å; nearest metal Ga at 3.15 Å", "from_the_defect_Å": 2.03, "in_the_perfect_film": "O at 1.95, 1.98, 1.98 and 2.17 Å; nearest metal In at 3.05 Å", "moved_from_there_Å": 0.26, "spin_in_s,_p_and_d": {"r²SCAN": "0.016 0.013 0.007", "LAK": "0.014 0.013 0.009", "HSE06": "0.017 0.015 0.006"}, "isotropic_coupling_MHz": {"r²SCAN": 71.6, "LAK": 62.3, "HSE06": 74.1}, "principal_values_MHz": {"r²SCAN": [67.8, 69.2, 77.8], "LAK": [58.0, 59.6, 69.2], "HSE06": [70.2, 71.5, 80.5]}}, {"nucleus": "¹¹⁵In of atom 17", "neighbours": "O at 2.10, 2.12, 2.19, 2.23, 2.26 and 2.38 Å; nearest metal Ga at 2.98 Å", "from_the_defect_Å": 4.91, "in_the_perfect_film": "O at 2.10, 2.12, 2.19, 2.19, 2.25 and 2.34 Å; nearest metal Ga at 2.97 Å", "moved_from_there_Å": 0.11, "spin_in_s,_p_and_d": {"r²SCAN": "0.007 0.002 0.001", "LAK": "0.007 0.002 0.000", "HSE06": "0.007 0.002 0.001"}, "isotropic_coupling_MHz": {"r²SCAN": 217, "LAK": 181, "HSE06": 191}, "principal_values_MHz": {"r²SCAN": [214, 215, 222], "LAK": [178, 178, 186], "HSE06": [188, 188, 196]}}, {"nucleus": "¹¹⁵In of atom 11", "neighbours": "O at 2.13, 2.13, 2.14, 2.17 and 2.19 Å; nearest metal In at 3.22 Å", "from_the_defect_Å": 4.53, "in_the_perfect_film": "O at 2.10, 2.13, 2.15, 2.15 and 2.21 Å; nearest metal In at 3.23 Å", "moved_from_there_Å": 0.07, "spin_in_s,_p_and_d": {"r²SCAN": "0.006 0.002 0.001", "LAK": "0.005 0.002 0.001", "HSE06": "0.006 0.002 0.001"}, "isotropic_coupling_MHz": {"r²SCAN": 182, "LAK": 147, "HSE06": 163}, "principal_values_MHz": {"r²SCAN": [179, 179, 187], "LAK": [144, 144, 153], "HSE06": [160, 160, 169]}}], "ESR_pattern's_standard_deviation_mT": {"whole": {"r²SCAN": 90.0, "LAK": 91.2, "HSE06": 91.0}, "without_the_nucleus_that_adds_most": {"r²SCAN": 33.2, "LAK": 27.0, "HSE06": 29.0}}, "run_times": ["r²SCAN single point with spin, and hyperfine couplings, in VASP (173 atoms): 1,708 s on 16 vCPUs (AMD EPYC).", "LAK single point with spin, and hyperfine couplings, in VASP (173 atoms): 1,808 s on 16 vCPUs (AMD EPYC).", "HSE06 single point with spin, and hyperfine couplings, in VASP (173 atoms): 3,667 s on 32 vCPUs (Intel Xeon)."]}